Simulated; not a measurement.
{"formula": "Ca2GaNbO6", "space_group": "P2_1/c", "property": "relaxed structure and formation energy", "method": {"name": "r²SCAN", "program": "dft", "known_error": "On oxides and halides in our tests, it missed measured formation enthalpies by 0.07 eV per atom and volumes by 1% on average. Its competing phases and elements may have used any of our builds. Put on one zero, their energies agreed within 0.13 meV per atom in nine of ten, but about one magnetic run in fifty ended in another state."}, "notes": ["A learned potential took the relaxation's first steps, and DFT finished it. No distortion of lower symmetry was looked for, except any that an order of spins or orbitals brings, so the crystal may be unstable against one.", "The hull is built from a list of measured and predicted phases of these elements, in the same method. Most of those were relaxed by a learned potential and then loosely by DFT, which in a few left the potential's cell as it was.", "In our tests the cohesive energies of 22 transition metals missed by 0.4 eV per atom on average, and a compound carries its elements' errors in proportion.", "A label such as O1 counts that element's sites, in the structure's order.", "The formation energy is relative to fcc Ca, α-Ga, bcc Nb and O₂ molecules.", "Our list of phases has no other structure of this formula, so none was compared.", "In a wide-gap oxide of Ti, V, Nb, Ta, Mo or W, the gap in r²SCAN is typically 0 to 15% below the measured edge of absorption, by our tests."], "structure": {"cell": {"a": 5.403, "b": 5.517, "c": 9.387, "beta": 124.96}, "sites": [["Ca", "4e", 0.2381, 0.0459, 0.7486], ["Ga", "2a", 0, 0, 0], ["Nb", "2d", 0.5, 0, 0.5], ["O", "4e", 0.1633, 0.2071, 0.4572], ["O", "4e", 0.2494, 0.7082, 0.4553], ["O", "4e", 0.3333, 0.0231, 0.2496]], "relaxed_in": "r²SCAN", "before_relaxation": {"source": "a guess, made by putting other elements into a known structure and scaling its cell", "space_group": "P2_1/c", "cell": {"a": 5.462, "b": 5.547, "c": 9.484, "beta": 125.04}, "sites": [["Ca", "4e", 0.2407, 0.04, 0.7487], ["Ga", "2a", 0, 0, 0], ["Nb", "2d", 0.5, 0, 0.5], ["O", "4e", 0.1633, 0.2154, 0.4607], ["O", "4e", 0.2447, 0.7045, 0.4599], ["O", "4e", 0.3197, 0.019, 0.2435]]}}, "values": {"formation_energy_eV_per_atom": -2.971, "energy_above_hull_meV_per_atom": 2, "cohesive_energy_eV_per_atom": 6.02, "band_gap_eV": 4.26, "gap_is_direct": false, "least_direct_gap_eV": 4.38, "density_g_per_cm3": 4.91, "volume_Å3_per_atom": 11.47, "magnetic_order": "none", "dimensions_of_bonding": 3, "is_polar": false, "nearest_neighbours_Å": {"Ga–O": 1.98, "Nb–O": 1.98, "Ca–O": 2.34}, "neighbours": {"Ca": "8 O at 2.34 to 2.72 Å [2 more O at 3.12 to 3.18 Å]", "Ga": "6 O (2 at 1.98 and 4 at 1.99 Å) [GaO₆ octahedron]", "Nb": "6 O (4 at 1.98 and 2 at 1.99 Å) [NbO₆ octahedron]", "O1": "1 Nb at 1.98 Å, 1 Ga at 1.99 Å (Nb–O–Ga 153°) and 3 Ca (1 at 2.36, 1 at 2.60 and 1 at 2.68 Å)", "O2": "1 Nb at 1.99 Å, 1 Ga at 1.99 Å (Nb–O–Ga 152°) and 3 Ca (1 at 2.37, 1 at 2.58 and 1 at 2.72 Å)", "O3": "1 Ga at 1.98 Å, 1 Nb at 1.98 Å (Ga–O–Nb 153°) and 2 Ca at 2.34 and 2.43 Å"}, "shortest_distances_of_other_pairs_Å": {"Ca–Ga": 3.15, "Ca–Nb": 3.17, "Ca–Ca": 3.78, "Ga–Nb": 3.85}, "lowest_mixture_of_other_formulas": [{"formula": "Ca6Ga7Nb3O24", "space_group": "R-3c", "share_of_atoms": 0.571, "formation_energy_eV_per_atom": -2.771, "structure_is_from": "our own calculations"}, {"formula": "Ca4Nb2O9", "space_group": "P2_1/c", "share_of_atoms": 0.429, "formation_energy_eV_per_atom": -3.243, "structure_is_from": "the Materials Project"}], "energy_above_that_mixture_meV_per_atom": 2}, "notes_on_the_results": {"notes": ["Through its 8 O, Ca shares faces with 1 Ga and 1 Nb, edges with 4 Ca, 2 Ga and 2 Nb, and corners with 6 Ca, 1 Ga and 1 Nb. Through its 6 O, Ga shares faces with 2 Ca, edges with 4 Ca, and corners with 2 Ca and 6 Nb. Through its 6 O, Nb shares faces with 2 Ca, edges with 4 Ca, and corners with 2 Ca and 6 Ga.", "No moments survive from a start with parallel spins.", "The band gap is indirect, from a point near k = (0.29, 0.26, −0.35) to Γ. The least direct gap lies at a point near k = (0.27, 0.25, −0.28). Here k is in the reciprocal axes of the conventional cell."]}, "run_times": {"relaxation_and_ground_state": ["The learned potential PET-MAD, first guess at the structure, which DFT may not use (20 atoms): 16 s on 4 vCPUs (AMD EPYC).", "r²SCAN single point (20 atoms, 36 k-points, spin-polarised): 15 s on 4 vCPUs (AMD EPYC).", "r²SCAN single point (20 atoms, 200 k-points): 11 s on 16 vCPUs (AMD EPYC).", "r²SCAN relaxation (20 atoms, 36 k-points, 4 steps): 7 s on 16 vCPUs (AMD EPYC).", "r²SCAN single point with band energies, 2 runs (20 atoms, 36 k-points): 10 s (bands at 40 k-points) and 19 s (bands at 97 k-points) on 16 vCPUs.", "r²SCAN single point with band energies (20 atoms, 36 k-points, bands at 15 k-points): 14 s on 4 vCPUs (AMD EPYC).", "Together these used 16 vCPU-minutes."]}}